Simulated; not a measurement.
{"formula": "La12GeSi6", "space_group": "Im-3", "property": "relaxed structure and formation energy", "method": {"name": "r²SCAN", "program": "dft", "known_error": "On alloys and other crystals with few anions or none in our tests, it missed measured formation enthalpies by 0.05 eV per atom and volumes by 1.5% on average. Its competing phases and elements may have used any of our builds. Put on one zero, their energies agreed within 0.13 meV per atom in nine of ten, but about one magnetic run in fifty ended in another state."}, "notes": ["A learned potential took the relaxation's first steps, and DFT finished it. No distortion of lower symmetry was looked for, except any that an order of spins or orbitals brings, so the crystal may be unstable against one.", "The hull is built from a list of measured and predicted phases of these elements, in the same method. Most of those were relaxed by a learned potential and then loosely by DFT, which in a few left the potential's cell as it was.", "The states at the Fermi level are averaged over about 0.1 eV.", "The formation energy is relative to double hcp La, diamond Ge and diamond Si.", "Our list of phases has no other structure of this formula, so none was compared."], "values": {"formation_energy_eV_per_atom": -0.602, "energy_above_hull_meV_per_atom": 88, "cohesive_energy_eV_per_atom": 4.76, "band_gap_eV": 0.0, "states_at_fermi_level_per_eV_per_atom": 0.65, "unenhanced_sommerfeld_coefficient_mJ_per_K2_per_mol_of_atoms": 1.52, "density_g_per_cm3": 5.56, "volume_Å3_per_atom": 29.99, "magnetic_order": "none", "dimensions_of_bonding": 3, "is_polar": false, "nearest_neighbours_Å": {"Si–Si": 2.34, "La–Si": 2.99, "La–Ge": 3.66}, "neighbours": {"La": "4 Si (1 at 2.99, 2 at 3.14 and 1 at 3.77 Å), 1 Ge at 3.66 Å and 9 La (4 at 3.82, 4 at 3.90 and 1 at 3.94 Å)", "Ge": "12 La at 3.66 Å [icosahedron]", "Si": "1 Si at 2.34 Å and 8 La (2 at 2.99, 4 at 3.14 and 2 at 3.77 Å)"}, "lowest_mixture_of_other_formulas": [{"formula": "La5Si3", "space_group": "I4/mcm", "share_of_atoms": 0.842, "formation_energy_eV_per_atom": -0.676, "structure_is_from": "the Materials Project"}, {"formula": "La7Ge3", "space_group": "P6_3mc", "share_of_atoms": 0.117, "formation_energy_eV_per_atom": -0.696, "structure_is_from": "Alexandria"}, {"formula": "La4Ge3", "space_group": "I-43d", "share_of_atoms": 0.041, "formation_energy_eV_per_atom": -0.974, "structure_is_by_analogy": true}], "energy_above_that_mixture_meV_per_atom": 88}, "structure": {"cell": {"a": 10.445}, "sites": [["La", "24g", 0, 0.1885, 0.2949], ["Ge", "2a", 0, 0, 0], ["Si", "12e", 0.112, 0, 0.5]], "relaxed_in": "r²SCAN", "before_relaxation": {"source": "a calculated one from the Alexandria database", "space_group": "Im-3", "cell": {"a": 10.402}, "sites": [["La", "24g", 0, 0.1887, 0.2934], ["Ge", "2a", 0, 0, 0], ["Si", "12e", 0.1128, 0, 0.5]]}}, "notes_on_the_results": {"notes": ["No lower state came from starting with parallel spins. The first, coarse run had moments, which died in the relaxation."]}, "run_times": {"relaxation_and_ground_state": ["The learned potential PET-MAD, first guess at the structure, which DFT may not use (19 atoms): 10 s on 4 vCPUs (AMD EPYC).", "r²SCAN single point, 2 runs (19 atoms): 13 s (5×5×5 k-mesh, light settings) and 36 s (3×3×3 k-mesh, spin-polarised) on 4 vCPUs.", "r²SCAN single point, 3 runs (19 atoms): from 8 s (6×6×6 k-mesh) to 12 s (5×5×5 k-mesh, spin-polarised, light settings) on 16 vCPUs (AMD EPYC), summing to 32 s.", "r²SCAN relaxation, 2 runs (19 atoms, 5×5×5 k-mesh, spin-polarised, 7 steps): 26 to 34 s each on 16 vCPUs (AMD EPYC).", "r²SCAN single point with band energies (19 atoms, 5×5×5 k-mesh, bands at 35 k-points): 14 s on 16 vCPUs (AMD EPYC).", "Together these used 32 vCPU-minutes."]}}